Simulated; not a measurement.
{"material": "amorphous In₁₆Se₇₃S₁₁", "nominal_atomic_percent": {"In": 16.0, "S": 11.0, "Se": 73.0}, "how_its_cells_were_made": "A learned potential (a NEP) cooled 6 melts of about 100 atoms (starting temperature 1200 K) at 0.7 to 2.1 K/ps, under 0.3 GPa, and another, PET-MAD, annealed them. VASP, in r²SCAN+rVV10 without spin, then relaxed each glass's atoms and volume at 0 K. The melts were cooled under a load, which was chosen to bring six trial glasses near their measured densities. So fast a quench leaves more disorder than a real glass has, and the composition may really crystallise or unmix.", "cell": "Number 3 of 5. One cell's values scatter about the glass's.", "atoms_in_the_cell": {"In": 16, "S": 11, "Se": 73}, "structure": {"method": "A learned potential's quench, last relaxed in r²SCAN+rVV10 by our DFT code.", "cubic_cell_side_angstrom": 14.207, "positions_angstrom": {"In": [[4.78, 0.75, 8.54], [2.46, 11.74, 8.66], [1.37, 8.34, 8.96], [12.13, 7.88, 11.63], [13.27, 11.59, 7.49], [11.46, 10.62, 13.74], [9.64, 4.75, 11.25], [5.37, 12.82, 5.64], [6.28, 4.31, 9.39], [12.82, 5.26, 9.12], [10.3, 11.24, 10.43], [14.0, 11.2, 11.21], [6.89, 12.09, 9.33], [7.54, 7.89, 9.98], [8.35, 1.28, 10.35], [2.8, 4.26, 7.81]], "S": [[6.23, 8.16, 3.73], [13.61, 9.4, 13.03], [1.41, 11.23, 3.51], [1.26, 9.63, 2.3], [7.37, 11.6, 1.27], [5.52, 0.67, 4.17], [9.8, 2.47, 6.15], [2.0, 10.14, 10.64], [7.34, 2.22, 13.54], [9.29, 7.87, 5.73], [6.17, 9.28, 13.21]], "Se": [[9.83, 1.66, 4.12], [13.43, 11.9, 3.62], [7.49, 4.25, 1.95], [1.38, 6.17, 6.7], [11.07, 8.59, 6.93], [7.44, 1.88, 1.46], [1.33, 10.02, 6.94], [5.4, 9.17, 11.14], [2.37, 3.32, 11.39], [7.09, 13.97, 7.5], [0.98, 3.34, 3.94], [11.78, 10.26, 5.53], [7.28, 5.87, 11.63], [10.24, 12.37, 3.05], [9.1, 7.04, 1.44], [12.53, 0.63, 0.53], [10.69, 12.69, 8.04], [13.38, 13.35, 5.38], [5.01, 3.11, 7.18], [12.18, 3.27, 10.76], [11.43, 5.85, 13.32], [12.98, 2.53, 3.73], [2.07, 1.47, 4.89], [11.13, 0.54, 9.04], [4.5, 11.31, 3.43], [9.31, 12.6, 0.86], [8.81, 3.47, 8.97], [4.04, 7.67, 8.78], [3.16, 13.58, 6.82], [3.02, 11.95, 13.69], [11.81, 6.81, 4.04], [3.67, 2.54, 13.17], [12.61, 2.82, 1.42], [0.3, 13.15, 9.29], [9.74, 9.32, 12.27], [4.49, 12.65, 10.15], [1.09, 7.84, 3.78], [10.65, 6.7, 9.68], [0.83, 2.65, 8.38], [2.03, 1.38, 10.01], [9.44, 9.11, 2.39], [7.04, 4.44, 4.2], [8.91, 13.69, 4.41], [8.31, 13.04, 11.31], [4.72, 4.98, 4.24], [13.59, 4.9, 6.69], [2.61, 5.16, 1.33], [5.94, 13.27, 1.19], [11.93, 12.65, 12.15], [5.06, 13.03, 13.2], [1.55, 6.73, 14.13], [0.26, 6.63, 10.57], [13.03, 4.21, 12.75], [8.44, 10.05, 8.73], [4.29, 8.91, 0.08], [13.83, 6.36, 2.81], [4.63, 9.44, 4.83], [0.39, 13.81, 0.82], [9.43, 2.36, 12.65], [10.28, 5.48, 2.97], [11.68, 9.6, 1.87], [12.46, 9.8, 9.43], [5.79, 2.0, 10.73], [5.96, 10.31, 6.55], [3.15, 7.59, 12.65], [3.77, 5.58, 9.94], [3.55, 0.54, 3.24], [1.4, 13.41, 12.84], [11.7, 1.95, 7.23], [6.74, 6.64, 7.7], [4.91, 6.78, 2.7], [8.85, 5.99, 6.76], [2.08, 2.98, 0.63]]}}, "density": {"method": "The volume that VASP's r²SCAN+rVV10 gave after the learned potential's quench.", "known_error": "It was about 4% under the measured density in 32 chalcogenide glasses and films.", "g_per_cm3": 4.61}, "thermal_conductivity": {"method": "Calculated by the harmonic theory of Allen and Feldman, in r²SCAN+rVV10 without spin, by our plane-wave PAW DFT code. That relaxed the cell's atoms again at its volume, to 0.003 eV/Å, and found its force constants by perturbation theory, at 300 eV and Γ. They were interpolated to 4×4×4 wavevectors. The long-ranged forces of the Born charges are left out in this cell, where the filled and empty levels at that k-point, which may be a defect's, lie within 0.5 eV, and the levels there are smeared by 0.05 eV. A mode's diffusivity sums its couplings to the others by the heat flux, and we gave that sum's delta function a Gaussian's standard deviation of 0.37 meV, which is four spacings of the lower half of the modes. The modes have Bose–Einstein statistics, and the structure is frozen at every temperature. Anharmonicity, the long free paths of sound waves, any electrons' heat and a film's interfaces are left out.", "known_error": "It usually reads low, and it failed its check on changes. For about 35 chalcogenide glasses and films at room temperature, it gave a median of about 0.75 of the measured value, and 0.6 to 1.15 for eight in ten. Most bulk selenides read about 0.7, as did Ge₂Sb₂Te₅, the best-measured film, while one laboratory's films and two Te-rich glasses mostly read high. It followed the changes among bulk Ge–Ga–Se glasses, but among like tellurides it did worse than assuming none. Other temperatures are unchecked, and many such glasses soften or crystallise below 600 K.", "at_300_k_w_per_m_k": 0.158, "along_x_y_and_z_at_300_k_w_per_m_k": [0.172, 0.17, 0.132], "by_temperature_w_per_m_k": {"100 K": 0.145, "150 K": 0.153, "200 K": 0.156, "250 K": 0.157, "300 K": 0.158, "400 K": 0.159, "500 K": 0.159, "600 K": 0.16}}, "notes_on_the_results": {"remarks": ["1 of the 6 melts showed Bragg peaks at first, and ended amorphous only when cooled again, faster.", "One melt gave no relaxation. The relaxation stalled."]}, "run_times": ["r²SCAN+rVV10 relaxation, perturbation theory and Allen–Feldman sums in our DFT code (100 atoms): 1,083 s on 16 vCPUs (AMD EPYC)."]}